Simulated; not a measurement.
{"formula": "ScCoPdIn", "space_group": "F-43m", "property": "magnetic ground state among collinear orders", "method": {"name": "r²SCAN", "program": "dft", "known_error": "On metals of V to Ni other than oxides and halides in our tests, it told rightly whether a magnet has a net moment or is an antiferromagnet in 82 of 96, made strong magnets' net moments 14% too large on average, and gave moments to 13 of 22 that have no magnetic order. Its competing phases and elements may have used any of our builds. Put on one zero, their energies agreed within 0.13 meV per atom in nine of ten, but about one magnetic run in fifty ended in another state."}, "notes": ["The moments are spins alone, and a site's is that within a sphere whose radius is about 0.4 of its atom's shortest bond.", "r²SCAN puts the magnetic metals Cr, Fe and Co too low in energy beside many of their compounds, so one that has been made can seem unstable, most of all where that element is among its competing phases.", "Plain r²SCAN's moments in the antiferromagnetic metals that we tested were about right where the measured ones are large, but 1 to 2 μB too high where those are about 2 μB or less. Plain r²SCAN also gives moments, small or large, to many metals that have no magnetic order."], "caution": "Some of these results are doubtful; see the notes after them.", "values": {"magnetic_order": "antiferromagnetic", "kind_of_order_is_decided_in_this_method": true, "net_moment_μB_per_formula_unit": 0.0, "site_moments_μB": {"Co": [1.66, -1.66], "Pd": [0.05, -0.05]}, "list_of_orders": [{"order": "the ground state's order (spins opposed in 2/3 of the Co–Co pairs at 4.54 Å and none at 6.42 Å)", "energy_meV_per_magnetic_atom": -40}, {"order": "parallel spins", "energy_meV_per_magnetic_atom": 0}, {"order": "spins opposed in 2/3 of the Co–Co pairs at 4.54 Å and 1/3 at 6.42 Å", "energy_meV_per_magnetic_atom": 17.3}, {"order": "spins opposed in half of the Co–Co pairs at 4.54 Å and all at 6.42 Å", "energy_meV_per_magnetic_atom": 113}]}, "structure": {"cell": {"a": 6.421}, "sites": [["Sc", "4a", 0, 0, 0], ["Co", "4c", 0.25, 0.25, 0.25], ["Pd", "4d", 0.75, 0.75, 0.75], ["In", "4b", 0.5, 0.5, 0.5]], "relaxed_in": "r²SCAN", "starting_structure": "a calculated one from the Open Quantum Materials Database"}, "ground_state": {"method": "r²SCAN", "program": "dft", "energy_above_hull_meV_per_atom": 42}, "notes_on_the_results": {"notes": ["By their coarse meshes of k-points, the list's energies can be several meV off.", "Spins are opposed in 2/3 of the Co–Co pairs at 4.54 Å and in none at 6.42 Å. The spins form alternating (100) layers, 3.2 Å apart.", "This is the lowest state found from five collinear starts. The list's distances and energies, per Co, are from rougher runs with fewer k-points, on the structure relaxed from parallel spins. With the two compared states relaxed and with the full k-points, this state lies 40 meV per Co below parallel spins. The list leaves out the state without moments, which lies at +482."]}}